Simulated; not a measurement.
{"formula": "BaZnCl4", "space_group": "Pnna", "property": "dielectric response", "method": {"name": "r²SCAN perturbation theory for the field, and r²SCAN+rVV10 finite displacements for the vibrations, at 0 K", "program": "dft", "known_error": "In our tests against measurements, in r²SCAN, electronic permittivities of main-group and closed-shell compounds were typically 4% too high (65 crystals), and static ones under 20 were 4% off (85, mostly measured at room temperature)."}, "notes": ["The indices and the reflectance, at normal incidence, hold well below the gap and above the vibrations, and the polarisability is by Clausius and Mossotti's relation. A single permittivity is a mean over directions, and the single index and the reflectance follow from the mean electronic permittivity. The principal indices are listed lowest first, and the birefringence is their spread.", "Tensors have x along a and y in the plane of a and b, and a Born tensor is that of the atom at its site's listed position, with a row for each direction of the field. An element's sites are numbered in the structure's order.", "The listed frequencies are harmonic, at Γ and transverse, with each degenerate set given once. Stability away from Γ wasn't calculated.", "The remaining notes are on the crystal's structure and ground state.", "The gap of a halide in r²SCAN+rVV10 is typically 25 to 35% too narrow, by our tests."], "caution": "Some of these results are doubtful; see the notes after them.", "structure": {"cell": {"a": 7.237, "b": 9.762, "c": 9.485}, "sites": [["Ba", "4d", 0.1796, 0.25, 0.25], ["Zn", "4c", 0.25, 0, 0.6786], ["Cl", "8e", 0.0033, 0.5397, 0.314], ["Cl", "8e", 0.163, 0.685, 0.9486]], "relaxed_in": "r²SCAN+rVV10", "starting_structure": "a calculated one from the Materials Project"}, "values": {"static_permittivity": 6.55, "electronic_permittivity": 2.9, "ionic_permittivity": 3.65, "refractive_index": 1.7, "principal_refractive_indices": [1.681, 1.702, 1.726], "birefringence": 0.045, "reflectance_below_the_gap": 0.068, "electronic_polarisability_Å3_per_formula_unit": 15.5, "static_permittivity_tensor": [[6.82, 0, 0], [0, 6.75, 0], [0, 0, 6.07]], "electronic_permittivity_tensor": [[2.98, 0, 0], [0, 2.9, 0], [0, 0, 2.82]], "born_charges_e": [{"site": "Ba", "mean": 2.65, "tensor": [[2.77, 0, 0], [0, 2.65, -0.23], [0, -0.31, 2.54]]}, {"site": "Zn", "mean": 1.91, "tensor": [[2.14, 0.1, 0], [0.11, 1.88, 0], [0, 0, 1.7]]}, {"site": "Cl1", "mean": -1.15, "tensor": [[-1.47, -0.16, -0.24], [-0.19, -1.18, -0.11], [-0.29, -0.11, -0.79]]}, {"site": "Cl2", "mean": -1.13, "tensor": [[-0.99, 0.18, -0.25], [0.19, -1.08, -0.32], [-0.23, -0.31, -1.33]]}], "infrared_active_frequencies_cm-1": [50, 55, 64, 73, 79, 81, 81, 87, 92, 96, 106, 123, 136, 144, 149, 150, 167, 174, 179, 266, 274, 278, 291, 305, 307], "permittivity_that_each_adds": [0.35, 0.19, 0.03, 0.03, 0.54, 0.01, 0.19, 0.07, 0.34, 0.0, 0.11, 0.14, 0.0, 0.28, 0.26, 0.07, 0.19, 0.22, 0.17, 0.1, 0.14, 0.16, 0.01, 0.04, 0.02], "other_optical_frequencies_cm-1": [19, 31, 39, 44, 52, 59, 60, 60, 67, 72, 75, 80, 83, 91, 93, 99, 99, 110, 110, 115, 128, 134, 137, 137, 143, 150, 151, 153, 158, 160, 171, 177, 190, 194, 268, 275, 275, 286, 287, 288, 291, 292, 298, 307], "highest_polar_longitudinal_frequency_cm-1": 317}, "ground_state": {"method": "r²SCAN+rVV10", "program": "dft", "energy_above_hull_meV_per_atom": 0, "magnetic_order": "none"}, "notes_on_the_results": {"notes": ["Of the 3.65 that the ions add to the mean permittivity, 0.54 comes from the vibration at 79 cm⁻¹ (kinetic energy 64% Ba and 36% Cl), 0.35 from that at 50 cm⁻¹ (80% Cl) and 0.34 from that at 92 cm⁻¹ (56% Cl and 39% Zn). The polar vibrations' mean frequency, weighted by what each adds and taken over inverse squares, is 90 cm⁻¹.", "The lowest optical vibration's kinetic energy is 55% Ba, 32% Cl and 13% Zn, and the highest one's 64% Cl and 36% Zn.", "The lowest frequency is too near zero to tell whether the crystal would distort, since for such a vibration a real one under 20 cm⁻¹ can't be told from an imaginary one.", "The structure's symmetry forbids piezoelectricity."]}, "run_times": {"this_property": ["r²SCAN+rVV10 finite-difference Γ-point phonons with their ground state (24 atoms, 16 k-points): 2.7 min on 16 vCPUs (Intel Xeon).", "r²SCAN DFPT permittivity and Born charges with their ground state (24 atoms, 16 k-points, further k-points of its own for the field's response): 25 s on 16 vCPUs (AMD EPYC).", "Together these used 50 vCPU-minutes."]}}